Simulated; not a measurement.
{"formula": "CuZn2F6", "space_group": "P4_2/mnm", "property": "band gap", "method": {"name": "HSE06, without phonons or spin–orbit coupling", "program": "dft", "known_error": "In our tests on 44 magnetic insulators of 3d metals, HSE06 missed the measured gap, mostly an edge of absorption, by 0.7 eV on average, and was usually too wide."}, "notes": ["Whether the gap is direct is judged in the zone of the magnetic cell, which is twice as large as the crystal's primitive cell and folds its bands.", "Excitations within a partly filled d shell can absorb light far below this gap.", "The remaining notes are on the crystal's structure and ground state.", "r²SCAN can choose the wrong magnetic order, or give one to a crystal that really has none."], "structure": {"cell": {"a": 4.616, "c": 9.605}, "sites": [["Cu", "2a", 0, 0, 0], ["Zn", "4e", 0, 0, 0.3324], ["F", "4f", 0.2939, 0.2939, 0], ["F", "8j", 0.3005, 0.3005, 0.3315]], "relaxed_in": "r²SCAN", "starting_structure": "a calculated one from the Alexandria database"}, "values": {"band_gap_eV": 4.43, "gap_type": "direct", "least_direct_gap_eV": 4.43, "sizes_of_the_largest_moments_within_atomic_spheres_μB": {"Cu": 0.84}}, "ground_state": {"method": "r²SCAN", "program": "dft", "energy_above_hull_meV_per_atom": 20, "band_gap_eV": 1.11, "magnetic_order": "antiferromagnetic"}, "run_times": {"this_property": ["HSE06 single point with band energies (36 atoms, 45 k-points, bands at 10 k-points, spin-polarised): 2.3 min on 32 vCPUs (AMD EPYC)."]}}